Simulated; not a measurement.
{"step": "H2O* + I* → HI* + OH*", "face": "ScSi(010)", "about": "Part of a network of reactions for the thermal atomic layer deposition of ScSi on itself. The slab was cut from the crystal at rev-vdW-DF2's lattice (a = 3.975, b = 9.870, c = 3.658 Å), and is 7.6 Å thick, with its lowest 50% of atoms held and Sc and Si outermost. In rev-vdW-DF2 it had the lowest surface energy of 26 endings of 9 low-index faces that aren't polar, each in its smallest cell, at chemical potentials midway between those of the film's equilibria with its two neighbouring solids. In rev-vdW-DF2's tests of this slab with Cl, CO and an adatom, a finer k-mesh than the energies' moved an energy of adsorption by up to 0.01 eV (0.6%), a wider cell (where the site was the same) by 0.007 eV (0.3%), and more held layers by 0.02 eV (1.1%), where the percentages are of those energies' mean size. Its low work function can bring the program's warning of density in the vacuum, but 7.5 Å more vacuum moved the energies of HN(CH₃)₂, CH₃ and Br by at most 0.001 eV (0.1% of their binding).", "method": "Plane-wave PAW DFT in our DFT code. rev-vdW-DF2 made the structures and vibrations, from starts that learned potentials proposed, and r²SCAN+rVV10, optB88-vdW and RPBE are single points on those structures. optB88-vdW is close kin to rev-vdW-DF2, so their agreement shows little, and RPBE has no dispersion, so it binds large fragments too weakly. A star marks what is adsorbed. Each fragment is alone in its cell on a clean face, where a film that grows is crowded and rough. Energies are electronic, with no zero-point energy unless they say so. The slab is Sc32Si32, with its lowest 32 atoms held, in a cell of 1.16 nm² by 25 Å, with a dipole correction. Its k-mesh is 2×2 shifted for structures and 3×3 for energies, which are extrapolated from a Gaussian smearing of 0.2 eV. Each energy had a search for lower electronic states. rev-vdW-DF2's also tested for a magnet, and the other methods have spin only where it found one. Wavenumbers are with the slab held still, so by the reduced mass the stretch of a bond to one of its atoms is too low, by up to about half where that atom is much the lighter. Reactants and products are each at their lowest found, and apart, from runs that aren't among those timed here. Atoms count as bonded within 1.22 times the sum of their covalent radii plus 0.1 Å, and hollows of different stacking aren't told apart.", "search": "The learned potential PET-MAD began 18 scans and 40 guesses with the bonds half made, and refined the lowest, which it also tried at 24 other places. Another learned potential climbed from 32 copies of the lowest tops. DFT tried 3 of the lowest paths, and a lower one may exist. Moves between sites and conformers are taken to be faster than the step. One calculator jumped between all these structures, which is the likely cause of any warning on its trajectory's energy.", "known_errors": ["Against 15 barriers of small molecules on Ru, Rh, Ir and NiAl, derived from measurements (three are those of functionals that match molecular beams, one of them RPBE), the mean absolute error was 0.41 eV (46% of the mean size) in rev-vdW-DF2, 0.50 (55%) in r²SCAN+rVV10, 0.35 (39%) in optB88-vdW and 0.16 (18%) in RPBE. On average rev-vdW-DF2 put the 7 from the gas 0.56 eV (77%) too low, the 5 splittings on the surface 0.29 eV (31%) too low and the 3 recombinations 0.28 eV (22%) too high. In rev-vdW-DF2, 29 differences between them of over 0.2 eV (0.87 on average) were 58% off, and 86% had the right sign. So rev-vdW-DF2 missed our pass mark (0.2 eV and 25%, with differences under 50% off and 85% right in sign). RPBE met it. Trends between faces are barely tested. No measured case had a halogen, a precursor or a large ligand, or was on Mo or a silicide.", "A random 162 steps were searched again on PET-MAD alone, about three times as hard and from another seed. In rev-vdW-DF2 its top was over 0.1 eV lower (about 14% of a typical barrier) in 24, and that much higher in 11. Only 10 of the lower ones were converged saddles that lead to the products, and those were at most 0.5 eV lower.", "As a test of the program alone, VASP made r²SCAN+rVV10 single points on the same structures for 1099 steps of smaller fragments without spin. Its barriers differed from our DFT code's by a mean 0.004 eV (0.6% of their mean size), and by at most 0.03."], "outcome": "The top is a saddle that was converged on DFT's forces, with a negative curvature along its mode. DFT relaxations from its two sides gave the structures before and after it. Those could stop at 0.05 eV/Å, so either may be a shelf and no true minimum.", "top_above_the_reactants_eV": {"rev-vdW-DF2": 1.09, "r²SCAN+rVV10": 1.24, "optB88-vdW": 1.05, "RPBE": 1.27, "range": "0.22 eV, 19% of their mean size (0.19 eV without RPBE)"}, "reaction_energy_eV": {"rev-vdW-DF2": 1.06, "r²SCAN+rVV10": 1.24, "optB88-vdW": 1.04, "RPBE": 1.2, "range": "0.20 eV, 18% of their mean size (0.20 eV without RPBE)", "signs": "agree"}, "rates": {"about": "By transition-state theory, at kT/h over the highest in free energy of the top and the two sides, with no tunnelling, diffusion or count of equivalent paths. Where two fragments meet, a constant is per site, and is to be multiplied by both coverages. The adsorbate's atoms vibrate harmonically on a rigid slab, with imaginary modes and those under 50 cm⁻¹ raised to that, which understates the entropy of what is loosely bound.", "°C": [200, 300, 400], "forward": {"rev-vdW-DF2_zero_point_change_to_the_top_eV": -0.13, "rev-vdW-DF2_prefactor_over_the_top_at_300_°C_per_s": "3.3e+11", "log10_rate_constant_per_s": {"rev-vdW-DF2": [1.4, 3.2, 4.4], "r²SCAN+rVV10": [-0.3, 1.8, 3.2], "optB88-vdW": [1.7, 3.4, 4.6], "RPBE": [-0.6, 1.5, 3.0], "range": [2.3, 1.9, 1.6], "range_without_RPBE": [2.0, 1.6, 1.4]}}, "backward": {"rev-vdW-DF2_zero_point_change_to_the_top_eV": 0.0, "rev-vdW-DF2_prefactor_over_the_top_at_300_°C_per_s": "1.9e+12", "log10_rate_constant_per_s": {"rev-vdW-DF2": [12.0, 12.0, 12.1], "r²SCAN+rVV10": [12.2, 12.2, 12.2], "optB88-vdW": [12.1, 12.1, 12.1], "RPBE": [11.4, 11.6, 11.7], "range": [0.8, 0.6, 0.5], "range_without_RPBE": [0.2, 0.2, 0.1]}}}, "in_rev-vdW-DF2": {"apart": {"H2O*": "O to 1 Sc", "I*": "I to 2 Sc", "HI*": "I to 2 Sc", "OH*": "O to 2 Sc"}, "along_the_path": {"before": {"eV_against_the_top_on_the_structures_mesh": -1.18, "parting_O1–H3_Å": 1.0, "forming_H3–I4_Å": 2.55, "bonded": "O to 2 Sc; I to 2 Sc"}, "top": {"eV_against_the_top_on_the_structures_mesh": 0.0, "parting_O1–H3_Å": 2.74, "forming_H3–I4_Å": 1.68, "bonded": "O to 2 Sc; I to 2 Sc"}, "after": {"eV_against_the_top_on_the_structures_mesh": -0.04, "parting_O1–H3_Å": 4.08, "forming_H3–I4_Å": 1.72, "bonded": "O to 2 Sc; I to 2 Sc"}}, "at_the_top": {"bonds_to_the_slab_Å": {"O1–Sc(s)": [2.2, 2.2], "I4–Sc(s)": [3.15, 3.15]}, "own_bonds_Å": {"O1–H2": 0.98, "H3–I4": 1.68}, "bader_charge_e": -0.88, "bader_charges_e": {"O1": -1.27, "H2": 0.51, "H3": -0.04, "I4": -0.09}, "work_function_eV": {"clean": 2.93, "with_it": 2.87}, "d_band_centre_of_the_bonded_atoms_when_clean_eV": 1.38, "largest_move_of_a_slab_atom_Å": 0.3, "wavenumbers_cm-1": "43i 37 64 157 215 285 346 373 515 714 1784 3605", "structure_Å": "O1 0.00 0.00 1.69; H2 -0.61 0.56 2.22; H3 1.74 -1.60 3.09; I4 2.92 -2.69 2.60; Sc(s) 1.05 1.20 0.18; Sc(s) -1.11 -1.15 0.18; Sc(s) 1.67 -4.00 0.02; Sc(s) 4.12 -1.33 0.02"}}, "run_times": ["a search for a fragment's poses with the learned potential PET-MAD (67 atoms): 180 s on 16 vCPUs (AMD EPYC).", "a search for a step's saddles with the learned potential PET-MAD (68 atoms): 1,463 s on 16 vCPUs (AMD EPYC).", "rev-vdW-DF2 search for a saddle and its ends in our DFT code, with the learned potential PET-MAD choosing the steps, 2 runs (68 atoms): 239 to 409 s each on 16 vCPUs (AMD EPYC).", "rev-vdW-DF2 relaxation of a slab in our DFT code (64 atoms): 66 s on 16 vCPUs (Intel Xeon).", "rev-vdW-DF2 single point on a slab in our DFT code, with a search for lower electronic states, 3 runs (64 to 68 atoms): 26 to 283 s each on 16 vCPUs (AMD EPYC, Intel Xeon).", "r²SCAN+rVV10 single point on a slab in our DFT code, with a search for lower electronic states, 2 runs (64 to 68 atoms): 99 to 101 s each on 16 vCPUs (AMD EPYC).", "optB88-vdW single point on a slab in our DFT code, with a search for lower electronic states, 2 runs (64 to 68 atoms): 33 to 34 s each on 16 vCPUs (AMD EPYC).", "RPBE single point on a slab in our DFT code, with a search for lower electronic states, 2 runs (64 to 68 atoms): 33 to 48 s each on 16 vCPUs (AMD EPYC, Intel Xeon).", "searches for saddles and their ends with a learned potential, and not DFT (68 atoms): 24 s on one shared H100.", "rev-vdW-DF2 force constants of an adsorbate by finite differences in our DFT code (68 atoms): 376 s on 16 vCPUs (Intel Xeon)."]}